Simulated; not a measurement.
{"formula": "TlUO3F", "space_group": "P2_1/m", "property": "electric field gradients and quadrupole couplings", "method": {"name": "r²SCAN", "program": "dft", "known_error": "In our tests on 74 crystals, 83 quadrupole couplings of various elements lay typically 10% from the measured ones, and within 25% four times in five, though small ones can be far off."}, "notes": ["The gradients are for atoms at rest. Vzz is the tensor's principal value of largest size. A coupling is the size of eQVzz/h, for the isotope's tabulated quadrupole moment Q (Stone, IAEA, INDC(NDS)-0833, 2021). A site's number counts its element's sites in the structure's order. The gradients are calculated with harder PAW data than usual, which can change the gradients at elements other than U by about a tenth.", "Spin–orbit coupling is left out, which can move the gradients at and beside Tl and U. In our tests it moved some heavy elements' by next to nothing, and Bi's in Bi₂Se₃ by over half.", "The remaining notes are on the crystal's structure and ground state.", "Where empty 5f levels set the gap, that in r²SCAN can be far narrower than a hybrid functional's, and we haven't tested it against measurement.", "With spin–orbit coupling a gap in r²SCAN is usually too narrow, so it needn't be nearer the real one than the gap without."], "caution": "Some of these results are doubtful; see the notes after them.", "values": {"sites": {"Tl": {"Vzz_1e21_V_per_m2": -2.62, "asymmetry": 0.4}, "U": {"Vzz_1e21_V_per_m2": 53.1, "asymmetry": 0.03, "Vzz_axis": "towards a neighbouring O"}, "O1": {"Vzz_1e21_V_per_m2": 1.94, "asymmetry": 0.06, "isotope": "17O", "quadrupole_coupling_size_MHz": 1.2, "highest_NQR_line_MHz": 0.36}, "O2": {"Vzz_1e21_V_per_m2": 2.0, "asymmetry": 0.07, "isotope": "17O", "quadrupole_coupling_size_MHz": 1.23, "highest_NQR_line_MHz": 0.37}, "O3": {"Vzz_1e21_V_per_m2": -2.43, "asymmetry": 0.32, "isotope": "17O", "quadrupole_coupling_size_MHz": 1.51, "highest_NQR_line_MHz": 0.443}, "F": {"Vzz_1e21_V_per_m2": -3.19, "asymmetry": 0.94}}}, "structure": {"cell": {"a": 7.297, "b": 4.115, "c": 8.337, "beta": 127.24}, "sites": [["Tl", "2e", 0.2446, 0.25, 0.2543], ["U", "2e", 0.2767, 0.25, 0.7744], ["O", "2e", 0.085, 0.25, 0.8505], ["O", "2e", 0.4514, 0.25, 0.6813], ["O", "2e", 0.5697, 0.25, 0.1059], ["F", "2e", 0.9775, 0.25, 0.4115]], "relaxed_in": "r²SCAN", "starting_structure": "a calculated one, made by putting other elements into a structure from the Materials Project or the Crystallography Open Database and relaxing it with the learned potential PET-OMat"}, "ground_state": {"method": "r²SCAN", "program": "dft", "energy_above_hull_meV_per_atom": 0, "magnetic_order": "none"}, "notes_on_the_results": {"notes": ["Where the asymmetry is near 1, Vzz's sign and axis say little.", "The remaining notes are on the crystal's structure and ground state.", "The crystal's relaxation moved far from the starting structure."]}, "run_times": {"this_property": ["r²SCAN single point with electric field gradients (12 atoms, 200 k-points, 800 eV cutoff): 2.4 min on 4 vCPUs (Intel Xeon)."]}}